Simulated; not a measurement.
{"formula": "FeS2", "space_group": "Pa-3", "property": "each d shell's own U and V, and the gap and moments with them", "method": {"name": "linear response for U and V, starting from the crystal as relaxed in r²SCAN", "program": "dft", "settings": {"element": "Fe"}, "run_in": "PBEsol+U+V", "as_run": ["The DFT code calculated U and V by linear response in PBEsol, without spin and with no atom moved, and repeated that until they were self-consistent."], "by_quantity": ["band gap: PBEsol with its own U and V"], "in_general": "U, the repulsion within a d shell, and V, that with the ligands' p shells, come from their occupations' response to shifted levels, self-consistently in PBEsol, on the ground state's structure and magnetic order. A U belongs to its functional and orbitals, here the 2+ ions'. Gaps missed measured ones by 0.7 eV on average. A 3d oxide's valence top can be falsely O p, as in LiCoO₂. The DFT code calculates the states, their responses and each U and V. Our own scripts take means, gaps and orbitals' shares from its outputs, and the middle of any V that it gives only as a range.", "caveats": ["U and V are calculated, but the orbitals on which they act were chosen here partly for giving gaps nearer to some measured ones, perhaps including this crystal's."]}, "notes": ["The DFT code calculated U and V by linear response in PBEsol, without spin and with no atom moved, and repeated that until they were self-consistent."], "structure": {"cell": {"a": 5.403}, "sites": [["Fe", "4a", 0, 0, 0], ["S", "8c", 0.385, 0.385, 0.385]], "relaxed_in": "r²SCAN", "starting_structure": "a measured one from the Crystallography Open Database"}, "values": {"mean_U_by_linear_response_in_eV": 7.99, "mean_V_to_the_ligands_by_linear_response_in_eV": 0.54, "band_gap_by_PBEsol+U+V_in_eV": 1.7, "largest_moment_of_an_atom_by_PBEsol+U+V_in_μB": 0, "d_share_of_the_valence-band_top_by_PBEsol+U+V_in_%": 6}, "notes_on_the_results": {"notes": ["U: Fe 7.99 eV. V: Fe–S 0.54 eV at 2.26 Å.", "Raising the d levels of one Fe atom drives electrons out of its shell at 0.298 per eV with the potential held, and at 0.0918 once the other electrons have responded. U is roughly the difference of those two rates' reciprocals.", "Occupations of the natural d orbitals, out of 1: Fe, 6.77 electrons, 0.95 × 3, 0.27 × 2 of each spin.", "Band gap: U and V give 1.70 eV, the same U alone gives 1.72 eV, and plain PBEsol gives 0.57 eV.", "Within 0.3 eV of the k-mesh's band edges, the valence band is 89% S p and 6% Fe d, and the conduction band 87% S p. Here d is counted on the 2+ ions' orbitals."]}, "run_times": {"this_calculation": ["PBEsol+U+V self-consistent Hubbard parameters by DFPT with ground states and bands (12 atoms, 3×3×3 k-mesh, 4-point q-mesh): 3.8 min on 4 vCPUs (Intel Xeon)."]}}